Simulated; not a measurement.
{"formula": "Li2HgSnF8", "space_group": "Cmmm", "property": "refractive index and optical absorption", "method": {"name": "r²SCAN by independent particles, moved to HSE06's gap, without excitons, local fields, phonons or spin–orbit coupling", "program": "dft", "known_error": "In our tests on 54 crystals with direct gaps over 1.2 eV, it missed the refractive index measured below the gap by 3% on average, while Abbe numbers were about a quarter too high, and absorption near the edge was often only half the measured."}, "notes": ["If p, d or f levels of Hg form a band edge, spin–orbit coupling mixes them, which can brighten a weak or forbidden transition, though not one that parity forbids, and can shrink the spread between polarisations.", "The onsets rest on HSE06's gap, which is too narrow in such halides, and leave out excitons, which lower a real edge and so take back part of that error. In our tests on five, that gap lay from 1.5 eV under the measured edge of absorption to 0.3 above it.", "The remaining notes are on the crystal's structure and ground state.", "The gap of a halide in r²SCAN is typically 25 to 35% too narrow, by our tests."], "caution": "Some of these results are doubtful; see the notes after them.", "structure": {"cell": {"a": 6.549, "b": 6.645, "c": 7.042}, "sites": [["Li", "4k", 0, 0, 0.2414], ["Hg", "2b", 0.5, 0, 0], ["Sn", "2c", 0.5, 0, 0.5], ["F", "4i", 0, 0.1887, 0], ["F", "4j", 0, 0.2066, 0.5], ["F", "8o", 0.2915, 0, 0.2945]], "relaxed_in": "r²SCAN", "starting_structure": "a calculated one from the Alexandria database"}, "values": {"refractive_index_at_long_wavelengths": 1.52, "electronic_permittivity": 2.3, "refractive_index_at_589_nm": 1.53, "refractive_index_at_589_nm_by_polarisation": {"along a": 1.49, "along b": 1.58, "along c": 1.52}, "birefringence_at_long_wavelengths": 0.081, "birefringence_at_589_nm": 0.088, "abbe_number": 60, "onset_of_direct_absorption_at_1_per_μm_eV": 5.53, "onset_above_band_gap_eV": 0.72, "onset_of_direct_absorption_at_10_per_μm_eV": 6.91, "direct_absorption_at_589_nm_per_μm": 0, "efficiency_of_an_ideal_solar_cell_0.5_μm_thick_by_direct_absorption_percent": 0.0}, "ground_state": {"method": "r²SCAN", "program": "dft", "energy_above_hull_meV_per_atom": 55, "magnetic_order": "none"}, "notes_on_the_results": {"notes": ["Every transition is moved up by 1.36 eV, which makes the least direct gap 5.45 eV, as in HSE06. The band gap in HSE06 is 4.80 eV, and without phonons nothing is absorbed between the two.", "The transition across r²SCAN's least direct gap, at Γ, is forbidden or nearly so: its Kane energy 2|p|²/m is under 0.01 eV. The first transition at that point whose mean Kane energy is 1 eV or more lies 1.27 eV higher.", "Some polarisation reaches 1 per μm at 5.49 eV, and at 6.42 eV all of them do, a spread of 0.93 eV. By axis, it is first reached at 6.42 eV along a, 5.49 eV along b and 5.53 eV along c.", "Up to 12 eV, the mean ε₂, smoothed by 0.1 eV, has peaks of 1.3 at 9.3 eV and 1.5 at 11.5 eV.", "Spin–orbit coupling, which is left out, narrows the least direct gap by 0.16 eV, and may move the onsets by as much."]}, "run_times": {"this_property": ["HSE06 single point with band energies (12 atoms, 32 k-points, bands at 1 k-point): 12 s on 16 vCPUs (Intel Xeon).", "r²SCAN single point with independent-particle optics (12 atoms, 108 k-points, 83 bands, k·p interpolation between the k-points): 52 s on 4 vCPUs (Intel Xeon).", "r²SCAN single point with independent-particle optics (12 atoms, 108 k-points, 1 k-point for the optics, 21 empty bands): 15 s on 4 vCPUs (Intel Xeon).", "Together these used 7.7 vCPU-minutes."]}}